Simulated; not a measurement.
{"formula": "FeCuGe", "space_group": "P4/nmm", "property": "optical response and colour of a metal", "method": {"name": "r²SCAN", "program": "dft", "known_error": "In our tests on 21 metals, its reflectance near 633 nm missed the measured one by 4 percentage points in the median, but by 19 to 28 in copper, TiN and AuAl₂, and in an earlier test by 38 in VN."}, "notes": ["The spectrum is that of independent particles, without local fields or spin–orbit coupling. The free electrons' damping isn't calculated, but taken as 0.1 eV. The transitions between bands are smeared by 0.1 eV, and their lifetimes, which would smooth peaks and dips, are left out.", "A reflectance is a flat surface's at normal incidence, and the colour is that of its mirror reflection in daylight. They and ε are means over polarisations. The film is free-standing and has that mean ε, and the sunlight is AM1.5G. The sphere is far smaller than the wavelength, and a value for a range is a mean over photon energy. The dip is the lowest clear local minimum from 390 to 750 nm, and its place is only rough.", "r²SCAN puts the filled d bands of Cu too high, so any transitions from them begin too low, in a true metal by some tenths of an eV. These are the figures of the magnetic order that is given, and can change much with that order. The plasma energy and colour can be far off if the moments are false.", "The lowest plasmon is taken as the first energy at which ε₁ rises through zero with an ε₂ under 2, or under 5 if that zero is sharp. The strongest peak of energy loss can lie far higher. Over 8 eV ε₁ often grazes zero, so the plasmon can be many eV wide, and another zero could have counted. Its energy hasn't been tested against measurement.", "The remaining notes are on the crystal's structure and ground state.", "r²SCAN puts the magnetic metals Cr, Fe and Co too low in energy beside many of their compounds, so one that has been made can seem unstable, most of all where that element is among its competing phases.", "r²SCAN can give a metal moments that are too large, or that the real one lacks, and can choose the wrong order."], "values": {"unscreened_plasma_energy_of_free_electrons_eV": 5.98, "least_unscreened_plasma_energy_over_polarisations_eV": 5.46, "polarisation_of_plasmon_and_onset": "across c", "lowest_plasmon_eV": 17.46, "interband_onset_eV": null, "reflectance_percent": {"450 nm": 54, "550 nm": 50, "633 nm": 51, "650 nm": 51}, "permittivity_at_633_nm": {"ε1": 0.86, "ε2": 18}, "dip_in_reflectance": {"wavelength_nm": 550, "reflectance_percent": 50}, "interband_ε2": {"0.5 eV": 38, "0.75 eV": 31, "1 eV": 29, "1.25 eV": 22, "1.5 eV": 16, "2 eV": 18, "3 eV": 14, "5 eV": 9.5}, "colour_CIELAB": {"L*": 77, "a*": 1, "b*": -3, "C*": 3}, "sunlight_absorbed_by_an_opaque_piece_percent": 39, "daylight_through_a_10_nm_film_percent": 25, "width_of_hyperbolic_range_eV": 0.0, "absorption_of_a_small_sphere_in_water_um2_per_um3": {"400 to 700 nm": 15, "700 to 1350 nm": 6.4}, "mean_interband_ε2_from_800_to_2500_nm": 27}, "structure": {"origin_choice": 2, "cell": {"a": 3.61, "c": 6.13}, "sites": [["Fe", "2a", 0.75, 0.25, 0], ["Cu", "2c", 0.25, 0.25, 0.3094], ["Ge", "2c", 0.25, 0.25, 0.7043]], "relaxed_in": "r²SCAN", "starting_structure": "a calculated one from the Alexandria database"}, "ground_state": {"method": "r²SCAN", "program": "dft", "energy_above_hull_meV_per_atom": 94, "magnetic_order": "ferromagnetic"}, "notes_on_the_results": {"notes": ["The free electrons' plasma energy is 5.98 eV (6.2 across c and 5.5 along c). The plasmon is given for light polarised across c, where the crystal conducts best. That polarisation's ε₁ first rises through zero at 1.78 eV, but with an ε₂ of 18 that is too damped to count as a plasmon. The lowest zero that is sharp, or has little loss, is the plasmon at 17.46 eV.", "For light polarised across c, the ε₂ of the transitions between bands is already over 1 at 0.3 eV, the lowest energy that is looked at, so no onset is given. A clear window, in which it stays under 1 just above the plasmon, is looked for only where the plasmon lies under 5 eV.", "At 633 nm, depending on the polarisation, it reflects 53% across c and 46% along c, a contrast of 7 points.", "The absorption of a small sphere of it in water has no strong, clear peak between 0.5 and 5 eV, but rises to 51 μm² per μm³ by 5 eV. The sphere's plasmon needs ε₁ near −3.5 and a small ε₂.", "From 4.14 eV to 5.55 eV, ε₁ is negative for one polarisation and positive for another, and that is the widest of several such stretches. But to count as hyperbolic it has to be larger in size than ε₂ in both, and no such range is 0.05 eV wide. Within that stretch it comes nearest at 4.28 eV, where ε is −2.0 + 9.4i across c and 1.3 + 8.9i along c."]}, "run_times": {"this_property": ["r²SCAN single point with independent-particle optics (6 atoms, 1,152 k-points, 90 bands, k·p interpolation between the k-points, spin-polarised): 87 s on 4 vCPUs (AMD EPYC)."]}}